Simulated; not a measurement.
{"formula": "TiMo2B2", "space_group": "P4/mbm", "property": "relaxed structure and formation energy", "method": {"name": "r²SCAN", "program": "dft", "known_error": "On alloys and other crystals with few anions or none in our tests, it missed measured formation enthalpies by 0.05 eV per atom and volumes by 1.5% on average. Its competing phases and elements may have used any of our builds. Put on one zero, their energies agreed within 0.13 meV per atom in nine of ten, but about one magnetic run in fifty ended in another state."}, "notes": ["A learned potential took the relaxation's first steps, and DFT finished it. No distortion of lower symmetry was looked for, except any that an order of spins or orbitals brings, so the crystal may be unstable against one.", "The hull is built from a list of measured and predicted phases of these elements, in the same method. Most of those were relaxed by a learned potential and then loosely by DFT, which in a few left the potential's cell as it was.", "In our tests the cohesive energies of 22 transition metals missed by 0.4 eV per atom on average, and a compound carries its elements' errors in proportion.", "The states at the Fermi level are averaged over about 0.1 eV.", "The formation energy is relative to ω-Ti (lower in r²SCAN than its usual form), bcc Mo and α-rhombohedral B.", "Our list of phases has no other structure of this formula, so none was compared."], "structure": {"cell": {"a": 5.97, "c": 3.154}, "sites": [["Ti", "2a", 0, 0, 0], ["Mo", "4h", 0.1763, 0.6763, 0.5], ["B", "4g", 0.39, 0.89, 0]], "relaxed_in": "r²SCAN", "before_relaxation": {"source": "a calculated one, made by putting other elements into a structure from the Materials Project or the Crystallography Open Database and relaxing it with the learned potential PET-OMat", "space_group": "P4/mbm", "cell": {"a": 5.986, "c": 3.16}, "sites": [["Ti", "2a", 0, 0, 0], ["Mo", "4h", 0.177, 0.677, 0.5], ["B", "4g", 0.3902, 0.8902, 0]]}}, "values": {"formation_energy_eV_per_atom": -0.684, "energy_above_hull_meV_per_atom": 5, "cohesive_energy_eV_per_atom": 6.35, "band_gap_eV": 0.0, "states_at_fermi_level_per_eV_per_atom": 0.21, "unenhanced_sommerfeld_coefficient_mJ_per_K2_per_mol_of_atoms": 0.51, "density_g_per_cm3": 7.72, "volume_Å3_per_atom": 11.24, "magnetic_order": "none", "dimensions_of_bonding": 3, "is_polar": false, "nearest_neighbours_Å": {"B–B": 1.86, "Mo–B": 2.36, "Ti–B": 2.42}, "neighbours": {"Ti": "4 B at 2.42 Å, 8 Mo at 2.71 Å and 2 Ti at 3.15 Å", "Mo": "6 B (4 at 2.36 and 2 at 2.40 Å), 4 Ti at 2.71 Å and 7 Mo (1 at 2.98, 4 at 3.11 and 2 at 3.15 Å)", "B": "1 B at 1.86 Å, 6 Mo (4 at 2.36 and 2 at 2.40 Å) and 2 Ti at 2.42 Å"}, "lowest_mixture_of_other_formulas": [{"formula": "TiMoB2", "space_group": "Amm2", "share_of_atoms": 0.8, "formation_energy_eV_per_atom": -0.862, "structure_is_from": "the Materials Project"}, {"formula": "Mo", "share_of_atoms": 0.2}], "energy_above_that_mixture_meV_per_atom": 5}, "notes_on_the_results": {"notes": ["The relaxed crystal is itself among the listed phases, one from Alexandria.", "No lower state came from starting with parallel spins.", "It has no gap, as the valence and conduction bands overlap, by at least 0.57 eV."]}, "run_times": {"relaxation_and_ground_state": ["The learned potential PET-MAD, first guess at the structure, which DFT may not use (10 atoms): 18 s on 4 vCPUs (Intel Xeon).", "r²SCAN single point, 5 runs (10 atoms): from 6 s (80 k-points, spin-polarised) to 15 s (300 k-points, spin-polarised, light settings) on 4 vCPUs (Intel Xeon), summing to 48 s.", "r²SCAN relaxation (10 atoms, 350 k-points, 6 steps): 4 s on one H100 GPU.", "r²SCAN single point with band energies, 4 runs (10 atoms, 400 k-points): from 6 s (bands at 6 k-points) to 26 s (bands at 601 k-points) on 4 vCPUs, summing to 57 s.", "Together these used 8.2 vCPU-minutes and 4 s of an H100."]}}